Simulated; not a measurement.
{"formula": "Mg4CdS5", "space_group": "P3m1", "property": "second-order optical susceptibility", "method": {"name": "r²SCAN perturbation theory to third order, for the electrons at low frequency with the ions held", "program": "The DFT code, with our own scripts for the figures over directions", "known_error": "In our tests on 17 crystals with gaps over 1.5 eV in r²SCAN, a main entry was typically 15% from the one measured with infrared light and at worst 3 times it, in NaNO₂, and small entries were far rougher."}, "notes": ["The response has local fields but no excitons, and keeps r²SCAN's own gap, which is about 2.7 eV on its k-mesh, though a mesh can miss the band edges.", "d is half of χ⁽²⁾, in Voigt's notation with x along a and z along c. Symmetry, and Kleinman's at low frequency, gives the entries that aren't listed, and all change sign in the inverted crystal.", "A powder's d is Kurtz and Perry's root mean square over orientations, which ignores phase matching. The largest d is a size, without its sign.", "Miller's ratio is the powder's d over the cube of the mean linear susceptibility.", "The remaining notes are on the crystal's structure and ground state.", "The gap in r²SCAN is typically 20 to 30% too narrow, by our tests."], "values": {"powder_d_pm_per_V": 1.55, "largest_d_with_pump_and_harmonic_polarised_alike_pm_per_V": 2.32, "light_polarised_for_that_d": "at θ = 66° from z and φ = 30° from x", "d_pm_per_V": {"d22": -1.41, "d31": 1.29, "d33": -1.0}, "refractive_indices_for_light_polarised": {"across c": 2.008, "along c": 2.019}, "miller_ratio_pm_per_V": 0.055}, "structure": {"cell": {"a": 4.055, "c": 32.621}, "sites": [["Mg", "1a", 0, 0, 0], ["Mg", "1a", 0, 0, 0.1967], ["Mg", "1a", 0, 0, 0.3936], ["Mg", "1a", 0, 0, 0.5905], ["Mg", "1a", 0, 0, 0.7954], ["Mg", "1b", "1/3", "2/3", 0.0983], ["Mg", "1b", "1/3", "2/3", 0.2952], ["Mg", "1b", "1/3", "2/3", 0.4921], ["Cd", "1b", "1/3", "2/3", 0.6916], ["Cd", "1b", "1/3", "2/3", 0.8963], ["S", "1a", 0, 0, 0.1215], ["S", "1a", 0, 0, 0.3184], ["S", "1a", 0, 0, 0.5153], ["S", "1a", 0, 0, 0.72], ["S", "1a", 0, 0, 0.9246], ["S", "1b", "1/3", "2/3", 0.023], ["S", "1b", "1/3", "2/3", 0.2199], ["S", "1b", "1/3", "2/3", 0.4168], ["S", "1b", "1/3", "2/3", 0.6134], ["S", "1b", "1/3", "2/3", 0.8181]], "relaxed_in": "r²SCAN", "starting_structure": "a calculated one from the Alexandria database"}, "ground_state": {"method": "r²SCAN", "program": "dft", "energy_above_hull_meV_per_atom": 21, "magnetic_order": "none"}, "run_times": {"this_property": ["r²SCAN DFPT Raman tensors and χ⁽²⁾ with their ground state (20 atoms, 36 k-points, 64-point k-mesh for the density and further k-points of its own for the field's response): 4.5 min on 16 vCPUs (AMD EPYC)."]}}